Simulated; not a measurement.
{"formula": "Ba2Si5N8", "space_group": "Pmn2_1", "property": "point defect", "of": {"defect": "O on N's site", "site": ["N", "2a", 0, 0.8014, 0.8386]}, "method": {"name": "HSE06 supercell at one k-point, with the atoms held where r²SCAN left them after a search in PBEsol, and corrected for its size", "program": "VASP 6.6.1, with our DFT code for the band gap and the permittivities, and pydefect 0.10.1 for the correction"}, "notes": ["Only the nearest neighbours are listed, so longer bonds may be left out.", "The remaining notes are on the crystal's structure and ground state.", "The gap in r²SCAN is typically 20 to 30% too narrow, by our tests."], "caution": "Some of these results are doubtful; see the notes after them.", "structure": {"cell": {"a": 5.784, "b": 6.968, "c": 9.387}, "sites": [["Ba", "2a", 0, 0.1201, 0], ["Ba", "2a", 0, 0.1442, 0.3676], ["Si", "2a", 0, 0.5804, 0.9072], ["Si", "2a", 0, 0.6001, 0.4712], ["Si", "2a", 0, 0.9475, 0.6903], ["Si", "4b", 0.2493, 0.6639, 0.1887], ["N", "2a", 0, 0.4235, 0.6031], ["N", "2a", 0, 0.5818, 0.0973], ["N", "2a", 0, 0.8014, 0.8386], ["N", "2a", 0, 0.8242, 0.5327], ["N", "4b", 0.2383, 0.0947, 0.6982], ["N", "4b", 0.2469, 0.554, 0.3611]], "relaxed_in": "r²SCAN", "starting_structure": "a calculated one from the Materials Project"}, "values": {"host_band_gap_eV": 4.13, "stable_charges": [1, 0], "transition_levels": [{"charges": "+1/0", "above_valence_band_eV": 3.94, "below_conduction_band_eV": 0.19, "kind": "shallow donor"}]}, "ground_state": {"method": "r²SCAN", "program": "our DFT code", "energy_above_hull_meV_per_atom": 0, "magnetic_order": "none"}, "notes_on_the_results": {"notes": ["Charges from +1 to −1 were calculated, in a supercell of 120 atoms whose images lie 11.7 Å apart. There, at one mean-value k-point, away from Γ, VASP relaxed twelve defect structures with PBEsol, and then, with r²SCAN, the best at each charge that the defect held. A relaxation stops, often at its first step in the second functional, once it is predicted to gain under 4 meV more in the first or 8 meV in the second, and that gain is counted. One that runs out of steps may have up to 50 meV left. The size correction (after Kumagai and Oba) uses a static permittivity of 10.2 to 12.2 by axis. Of three sites it is on the one that is lowest at a charge of +1, by 1.29 and 1.32 eV in PBEsol. Its other charges were started only there, and on another site its levels may differ. Of the six sites that N has, only three were calculated.", "VASP then ran HSE06 on two of the defect's structures and on the perfect cell, with the atoms held. Those are the states that were stable in r²SCAN or might become so, and the hybrid hasn't tested any other charge. The valence-band top is the perfect cell's highest level, moved by r²SCAN's step from its k-point to the true top, and the gap of 4.1 eV is HSE06's by our DFT code.", "As the Fermi level rises through the gap, the defect's charge goes from +1 to 0. (+1/0) is shallow: no deeper state of its electron was found, and a hydrogen-like model with a calculated band mass of 1.8 free-electron masses binds it by roughly 0.19 eV. No negative state was found to be stable in the gap.", "Counting from the valence-band top, the study from r²SCAN's energies, in the same gap, has (+1/0) shallow, about 0.19 eV from the conduction-band bottom by a hydrogen-like model.", "At a charge of +1, it has 2 Si at 1.68 to 1.77 Å, where N had 2 Si at 1.67 to 1.73 Å.", "In HSE06 some of the charge is in a band at a charge of 0, so that state is left out.", "At a charge of −1 the extra electrons spread widely from each of the search's usual starting structures that settled in PBEsol, whose conduction band lies too low. So four distorted starting structures were relaxed again at a k-point where that band lies 0.20 eV higher. None gave a settled structure with those electrons localised in the gap. A DX centre isn't ruled out.", "These further numbers aren't settled. A state at a charge of 0 isn't counted, since some of the charge is in a band. If it is counted, then by HSE06's own states, at +1 and 0, (+1/0) lies 0.31 eV below the conduction-band bottom. The energy of so spread an electron depends on the cell. At its one k-point, the perfect crystal's lowest empty level lies 0.00 eV above the conduction-band bottom, and the electron gains up to 0.09 eV by exchange with itself.", "A shallow level's depth isn't the hybrid's own, since the model takes its mass and permittivity from the study in r²SCAN. HSE06 often makes so wide a gap too narrow, by a few tenths of an eV or, in the widest, by over 2 eV, so levels may lie further from one edge or both than is given, and one just inside the true gap may be missed."], "on_the_method": {"known_error": "Twenty donors' levels were 0.13 eV from measured ones on average, but the eight deeper than 0.1 eV were 0.3 off and the worst 1.2."}}, "run_times": {"this_property": ["Our DFT code, r²SCAN single point (30 atoms, 24 k-points): 14 s on 4 vCPUs (AMD EPYC).", "Our DFT code, HSE06 single point with band energies (30 atoms, 18 k-points, bands at 2 k-points): 1.9 min on 16 vCPUs (AMD EPYC).", "Our DFT code, r²SCAN single point with band energies (30 atoms, 75 k-points, bands at 4 k-points): 9 s on 16 vCPUs (AMD EPYC).", "Our DFT code, r²SCAN DFPT Γ-point phonons, permittivity and Born charges with their ground state (30 atoms, 24 k-points, further k-points of its own for the field's response): 82 s on 16 vCPUs (AMD EPYC).", "pydefect, finite-size charge corrections, 14 runs: 2 to 4 s each on 4 vCPUs (AMD EPYC), summing to 42 s.", "Its runs, timed or not, include those on the perfect crystal, and the semilocal search for the defect's structures."]}}